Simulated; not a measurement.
{"series": "Cr on Hf's site in different crystals", "what_changes": "the host, in order of its band gap", "about": "These values are gathered from the members' own records, and the series may have further members that aren't given here. A pair of members is compared in the methods that have both. The methods disagree on it if two put it in opposite orders, each by more than any stated margin, and it's otherwise too close to tell if one is within that margin. Signs are counted likewise. A percentage is null where the mean size is within the margin. Agreement between methods doesn't show that they're right.", "quantities": [{"quantity": "the donor level, at which it stops being positive, in eV below the conduction-band bottom", "methods_and_checks": ["Each member is one guest atom in a supercell at one k-point, corrected for the cell's size, and usually by a larger cell in r²SCAN, which in narrow gaps has four. With VASP its structures were searched for in PBEsol and relaxed in r²SCAN, with rVV10 where that is named. The hybrids HSE06 and DD-RSH-CAM, in our DFT code, start mainly from those and from each other's, and r²SCAN's levels are set against HSE06's band edges, so the three aren't independent. Spin–orbit coupling is left out. Where an element has several sites, members may be on different ones. A value that isn't settled is left out, and the members' own records have further doubts. On 104 measured levels r²SCAN was 14% of the gap off on average, which passed our mark. It missed on 3d metals on a site and in Ge. On 105 measured levels HSE06 was 13% of the gap off on average, which passed our mark. It missed on 3d metals on a site, on interstitials and in Ge. On 98 measured levels DD-RSH-CAM was 16% of the gap off on average, which passed our mark. It missed on 3d metals on a site, on interstitials, in Ge, on single acceptors, on interstitial hydrogen and on 3d metals. The tests of the method as it's run here weren't blind: the calculation, and our rules for which values count, were refined after results on those cases had been seen, though nothing was fitted to them. In earlier blind tests against measurement, all three passed our mark on hydrogen and missed it on single donors, and r²SCAN passed it on 3d metals and missed it on single acceptors. A level in the gap is never negative, so the tally of signs says nothing here."], "members": [{"member": "HfS2 (P-3m1)", "note": "None was found in HSE06. None is counted, though there may be one, in r²SCAN+rVV10. It isn't settled in DD-RSH-CAM."}, {"member": "HfZrO4 (Cmmm)", "note": "It is (+2/−1) in DD-RSH-CAM.", "r²SCAN": 4.17, "HSE06": 4.64, "DD-RSH-CAM": 5.04}, {"member": "HfZrO4 (P-1)", "r²SCAN": 4.13, "HSE06": 4.59, "DD-RSH-CAM": 5.07}, {"member": "HfZrO4 (P2_1)", "r²SCAN": 4.24, "HSE06": 4.65, "DD-RSH-CAM": 5.15}, {"member": "HfO2 (P2_1/c)", "r²SCAN": 4.55, "HSE06": 4.99, "DD-RSH-CAM": 5.44}, {"member": "HfO2 (Pca2_1)", "note": "It isn't settled in DD-RSH-CAM.", "r²SCAN": 4.72, "HSE06": 5.1}, {"member": "HfO2 (P4_2/nmc)", "r²SCAN": 4.57, "HSE06": 4.9}]}, {"quantity": "the acceptor level, at which it turns negative, in eV above the valence-band top", "methods_and_checks": ["Each member is one guest atom in a supercell at one k-point, corrected for the cell's size, and usually by a larger cell in r²SCAN, which in narrow gaps has four. With VASP its structures were searched for in PBEsol and relaxed in r²SCAN, with rVV10 where that is named. The hybrids HSE06 and DD-RSH-CAM, in our DFT code, start mainly from those and from each other's, and r²SCAN's levels are set against HSE06's band edges, so the three aren't independent. Spin–orbit coupling is left out. Where an element has several sites, members may be on different ones. A value that isn't settled is left out, and the members' own records have further doubts. On 104 measured levels r²SCAN was 14% of the gap off on average, which passed our mark. It missed on 3d metals on a site and in Ge. On 105 measured levels HSE06 was 13% of the gap off on average, which passed our mark. It missed on 3d metals on a site, on interstitials and in Ge. On 98 measured levels DD-RSH-CAM was 16% of the gap off on average, which passed our mark. It missed on 3d metals on a site, on interstitials, in Ge, on single acceptors, on interstitial hydrogen and on 3d metals. The tests of the method as it's run here weren't blind: the calculation, and our rules for which values count, were refined after results on those cases had been seen, though nothing was fitted to them. In earlier blind tests against measurement, all three passed our mark on hydrogen and missed it on single donors, and r²SCAN passed it on 3d metals and missed it on single acceptors. A level in the gap is never negative, so the tally of signs says nothing here."], "members": [{"member": "HfS2 (P-3m1)", "note": "A spread carrier makes it less sure in HSE06. It isn't settled in r²SCAN+rVV10 and DD-RSH-CAM.", "HSE06": 0.08}, {"member": "HfZrO4 (Cmmm)", "note": "It is (+2/−1) in DD-RSH-CAM.", "r²SCAN": 1.63, "HSE06": 1.23, "DD-RSH-CAM": 1.48}, {"member": "HfZrO4 (P-1)", "r²SCAN": 1.87, "HSE06": 1.52, "DD-RSH-CAM": 1.46}, {"member": "HfZrO4 (P2_1)", "r²SCAN": 2.01, "HSE06": 1.66, "DD-RSH-CAM": 1.63}, {"member": "HfO2 (P2_1/c)", "r²SCAN": 1.79, "HSE06": 1.48, "DD-RSH-CAM": 1.46}, {"member": "HfO2 (Pca2_1)", "note": "It isn't settled in DD-RSH-CAM.", "r²SCAN": 1.97, "HSE06": 1.64}, {"member": "HfO2 (P4_2/nmc)", "r²SCAN": 2.48, "HSE06": 2.21, "DD-RSH-CAM": 2.21}], "agreement": {"margin": 0.05, "all methods": {"on_each_member's_sign": {"agree": 6, "disagree": 0}, "on_each_pair's_order": {"agree": 11, "disagree": 0, "too_close_to_tell": 4}}, "r²SCAN against HSE06": {"on_each_member's_sign": {"agree": 6, "disagree": 0}, "on_each_pair's_order": {"agree": 13, "disagree": 0, "too_close_to_tell": 2}, "mean_difference": 0.335, "mean_absolute_difference_as_percent_of_the_mean_size": 20.6, "mean_absolute_difference_in_changes_between_members_as_percent_of_their_mean_size": 14.2}, "DD-RSH-CAM against HSE06": {"on_each_member's_sign": {"agree": 5, "disagree": 0}, "on_each_pair's_order": {"agree": 7, "disagree": 0, "too_close_to_tell": 3}, "mean_difference": 0.028, "mean_absolute_difference_as_percent_of_the_mean_size": 4.4, "mean_absolute_difference_in_changes_between_members_as_percent_of_their_mean_size": 30.4}}}, {"quantity": "formation energy from the elements at 0 K, with the Fermi level in mid-gap, in eV", "methods_and_checks": ["The guest comes from its element at 0 K, and any atom that it replaces returns to its own, so no compound limits their chemical potentials. The Fermi level is in the middle of HSE06's gap, and each method has its own lowest charge there. The elements have r²SCAN's structures and magnetic orders in each method, but for weak moments and moves worth under 0.05 eV, and any change that r²SCAN found in a larger supercell is added in each. Unless it's noted otherwise, the r²SCAN and rev-vdW-DF2 values are VASP's, shifted by our DFT code's difference from it on single points in r²SCAN. The HSE06 value comes from the same code and supercells as its levels, with no dispersion forces. The rev-vdW-DF2 value comes from single points in VASP on r²SCAN's structures and spins, at each charge within 0.5 eV of the lowest in r²SCAN. HSE06's and rev-vdW-DF2's formation energies haven't been checked against measurements."], "members": [{"member": "HfS2 (P-3m1)", "note": "HSE06's value rests on elemental Cr and Hf, and a hybrid is poorly suited to a magnetic metal.", "r²SCAN+rVV10": 3.01, "HSE06": 2.87, "rev-vdW-DF2": 3.09}, {"member": "HfZrO4 (Cmmm)", "note": "HSE06's value rests on elemental Cr and Hf, and a hybrid is poorly suited to a magnetic metal. The shift of VASP's values is 0.25 eV downwards.", "r²SCAN": 4.89, "HSE06": 4.71, "rev-vdW-DF2": 5.09}, {"member": "HfZrO4 (P-1)", "note": "HSE06's value rests on elemental Cr and Hf, and a hybrid is poorly suited to a magnetic metal. The shift of VASP's values is 0.23 eV downwards.", "r²SCAN": 5.39, "HSE06": 5.21, "rev-vdW-DF2": 5.65}, {"member": "HfZrO4 (P2_1)", "note": "HSE06's value rests on elemental Cr and Hf, and a hybrid is poorly suited to a magnetic metal. The shift of VASP's values is 0.22 eV downwards.", "r²SCAN": 5.25, "HSE06": 5.04, "rev-vdW-DF2": 5.54}, {"member": "HfO2 (P2_1/c)", "note": "HSE06's value rests on elemental Cr and Hf, and a hybrid is poorly suited to a magnetic metal. The shift of VASP's values is 0.24 eV downwards.", "r²SCAN": 5.21, "HSE06": 5.03, "rev-vdW-DF2": 5.49}, {"member": "HfO2 (Pca2_1)", "note": "HSE06's value rests on elemental Cr and Hf, and a hybrid is poorly suited to a magnetic metal.", "r²SCAN": 5.07, "HSE06": 4.88, "rev-vdW-DF2": 5.42}, {"member": "HfO2 (P4_2/nmc)", "note": "The shift of VASP's values is 0.21 eV downwards.", "r²SCAN": 5.23, "rev-vdW-DF2": 5.6}], "agreement": {"margin": 0.1, "all methods": {"on_each_member's_sign": {"agree": 7, "disagree": 0}, "on_each_pair's_order": {"agree": 15, "disagree": 0, "too_close_to_tell": 5}}, "HSE06 against rev-vdW-DF2": {"on_each_member's_sign": {"agree": 6, "disagree": 0}, "on_each_pair's_order": {"agree": 13, "disagree": 0, "too_close_to_tell": 2}, "mean_difference": -0.423, "mean_absolute_difference_as_percent_of_the_mean_size": 8.4, "mean_absolute_difference_in_changes_between_members_as_percent_of_their_mean_size": 13.9}, "r²SCAN against rev-vdW-DF2": {"on_each_member's_sign": {"agree": 6, "disagree": 0}, "on_each_pair's_order": {"agree": 10, "disagree": 0, "too_close_to_tell": 5}, "mean_difference": -0.292, "mean_absolute_difference_as_percent_of_the_mean_size": 5.3, "mean_absolute_difference_in_changes_between_members_as_percent_of_their_mean_size": 33.3}}}]}